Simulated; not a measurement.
{"formula": "GaAs", "space_group": "F-43m", "property": "core-level binding energy in X-ray photoemission", "of": {"line": "Ga 2p3/2"}, "method": {"name": "HSE06 without the valence electrons' spin–orbit coupling, with a core electron taken out of one atom in a supercell of 32 atoms, and the valence electrons relaxed (ΔSCF)", "program": "dft", "known_error": "In our tests without moments, this calculation in HSE06 put 15 measured lines of elements past Ti too low by 0.4 to 2.8 eV, so only differences between one element's crystals should be set against measurements."}, "notes": ["The hole leaves the supercell charged. The DFT code adds 0.20 eV for its periodic images, with the electrons' permittivity of 11.6 that it gives in r²SCAN.", "Counted from the valence band's top, an energy tells as much of that top as of the atom's charge, and a spectrum that is counted from the Fermi level would lie higher.", "The energies are the calculation's own, with no measured line to set their scale. In the supercell, the DFT code's search for a lower state of the electrons was off. Satellites, vibrations and surfaces are left out."], "structure": {"cell": {"a": 5.666}, "sites": [["Ga", "4a", 0, 0, 0], ["As", "4c", 0.25, 0.25, 0.25]], "relaxed_in": "r²SCAN", "starting_structure": "a measured one from the Crystallography Open Database"}, "values": {"binding_energy_from_the_valence_band_top_eV": 1113.72, "counted_from": "the valence band's top"}, "ground_state": {"method": "r²SCAN", "program": "dft", "energy_above_hull_meV_per_atom": 0, "magnetic_order": "none"}, "notes_on_the_results": {"notes": ["The same calculation in plain r²SCAN gives 1119.33 eV. Part of that difference is the core's own, and alike in all of the element's crystals.", "The remaining notes are on the crystal's structure and ground state.", "At its size, the gap in r²SCAN is typically 20 to 40% too narrow, by our tests, and can be under half the real one."]}, "run_times": {"this_property": ["HSE06 single point (2 atoms, 432 k-points): 7 s on 16 vCPUs (AMD EPYC).", "r²SCAN DFPT permittivity and Born charges with their ground state (2 atoms, 9×9×9 k-mesh, 9×9×9 k-mesh for the density and further k-points of its own for the field's response): 9 s on 4 vCPUs (AMD EPYC).", "pydefect, image-charge correction: 1 s on 4 vCPUs (AMD EPYC).", "HSE06 ΔSCF core-level binding energy from a ground state and a spin-polarised core-hole run (32 atoms, 3×3×3 k-mesh): 11 min on 16 vCPUs (AMD EPYC).", "r²SCAN single point (2 atoms, 432 k-points): 3 s on 4 vCPUs (AMD EPYC).", "r²SCAN ΔSCF core-level binding energy from a ground state and a spin-polarised core-hole run (32 atoms, 3×3×3 k-mesh): 48 s on 16 vCPUs (AMD EPYC).", "Together these used 3.1 vCPU-hours."]}}